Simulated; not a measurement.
{"formula": "ZnNiSnF6", "space_group": "P312", "property": "relaxed structure and formation energy", "method": {"name": "r²SCAN+U (U = 2.4 eV on Ni)", "program": "dft", "known_error": "On oxides and halides with a U in our tests, it missed measured formation enthalpies by 0.03 eV per atom and volumes by 1% on average. Its competing phases and elements may have used any of our builds. Put on one zero, their energies agreed within 0.13 meV per atom in nine of ten, but about one magnetic run in fifty ended in another state."}, "notes": ["The values with spin–orbit coupling rest on a further run, with no atom moved and the spins started along c. All the others leave it out.", "The hull is built from a list of measured and predicted phases of these elements, in the same method. Most of those were relaxed by a learned potential and then loosely by DFT, which in a few left the potential's cell as it was.", "The energies of the metals with a U, and of O₂, F₂ and Cl₂, each have a shift that is fitted to measured formation enthalpies.", "In our tests on fluorides of Cr and Co, the method favoured the metal's higher valence by about 0.2 eV per metal atom, which bears on the energy above the hull.", "Through its 6 F, Zn shares edges with 3 Ni, and corners with 6 Sn. Through its 6 F, Ni shares edges with 3 Zn, and corners with 6 Sn. Through its 6 F, Sn shares corners with 6 Zn and 6 Ni.", "The formation energy is relative to hcp Zn, Ni's fitted energy, grey Sn and F₂'s fitted energy.", "Our list of phases has no other structure of this formula, so none was compared.", "Its gap is called direct or indirect in the zone of the magnetic cell, which is twice as large as the crystal's primitive cell and folds its bands.", "In our tests on five chlorides and bromides, the gap in r²SCAN with a U was up to 1.5 eV too narrow. We have tested no fluoride, whose gap may be several eV too narrow.", "r²SCAN+U can choose the wrong magnetic order, or give one to a crystal that really has none."], "caution": "Some of these results are doubtful; see the notes after them.", "values": {"formation_energy_eV_per_atom": -2.395, "energy_above_hull_meV_per_atom": 50, "band_gap_eV": 3.73, "gap_is_direct": false, "least_direct_gap_eV": 3.76, "density_g_per_cm3": 4.75, "volume_Å3_per_atom": 13.86, "magnetic_order": "antiferromagnetic", "kind_of_order_is_decided_in_this_method": true, "net_moment_μB_per_formula_unit": 0.0, "formation_energy_with_spin_orbit_eV_per_atom": -2.39, "band_gap_with_spin_orbit_eV": 3.69, "dimensions_of_bonding": 3, "is_polar": false, "nearest_neighbours_Å": {"Ni–F": 2.01, "Zn–F": 2.03, "Sn–F": 2.41}, "neighbours": {"Zn": "6 F at 2.03 Å [ZnF₆ octahedron, angles 81 to 93°]", "Ni": "6 F at 2.01 Å [NiF₆ octahedron, angles 82 to 93°]", "Sn": "6 F at 2.41 Å [SnF₆ octahedron, angles 87 to 93°]", "F": "1 Ni at 2.01 Å, 1 Zn at 2.03 Å (Ni–F–Zn 98°) and 1 Sn at 2.41 Å"}, "shortest_distances_of_other_pairs_Å": {"Zn–Ni": 3.06, "Zn–Sn": 3.99, "Ni–Sn": 3.99}, "lowest_mixture_of_other_formulas": [{"formula": "NiF2", "space_group": "P4_2/mnm", "share_of_atoms": 0.333, "formation_energy_eV_per_atom": -2.309, "structure_is_from": "the Materials Project"}, {"formula": "ZnF2", "space_group": "P4_2/mnm", "share_of_atoms": 0.333, "formation_energy_eV_per_atom": -2.605, "structure_is_from": "the Materials Project"}, {"formula": "SnF2", "space_group": "Pbcn", "share_of_atoms": 0.333, "formation_energy_eV_per_atom": -2.42, "structure_is_from": "our own calculations"}], "energy_above_that_mixture_meV_per_atom": 50}, "structure": {"cell": {"a": 5.299, "c": 5.13}, "sites": [["Zn", "1a", 0, 0, 0], ["Ni", "1c", "1/3", "2/3", 0], ["Sn", "1f", "2/3", "1/3", 0.5], ["F", "6l", 0.0306, 0.3365, 0.7852]], "relaxed_in": "r²SCAN+U (U = 2.4 eV on Ni)", "before_relaxation": {"source": "a calculated one from the Alexandria database", "space_group": "P312", "cell": {"a": 5.387, "c": 5.149}, "sites": [["Zn", "1a", 0, 0, 0], ["Ni", "1c", "1/3", "2/3", 0], ["Sn", "1f", "2/3", "1/3", 0.5], ["F", "6l", 0.0307, 0.3382, 0.7841]]}}, "notes_on_the_results": {"notes": ["A learned potential took the relaxation's first steps, and DFT finished it. Its relaxation looked for no distortion of lower symmetry, except any that an order of spins or orbitals brings. A separate calculation of its harmonic phonons, in the same method, gave an imaginary mode. That may mean that the crystal would distort at 0 K, but in a metal or a magnet it can also be only an error of that calculation. These values are for the structure as given.", "The lowest orders that were compared lie within 1 meV per magnetic atom of each other, so in this method the crystal would order only below about 10 K, if at all, unless other pairs of spins couple more strongly.", "The SnF₂ in the mixture lies 4 meV per atom below a measured form, which is in space group C2/c (COD 1523455).", "The relaxed crystal is itself among the listed phases, one from Alexandria.", "Occupations of the d shells' natural orbitals, out of 1 for each spin, with U = 2.4 eV on Ni: Ni, majority 1.00 × 5 and minority 1.00 × 3, 0.10 × 2."]}, "run_times": {"relaxation_and_ground_state": ["The learned potential PET-OMat, first guess at the structure, which DFT may not use (9 atoms): 7 s on 4 vCPUs (Intel Xeon).", "r²SCAN+U single point, 9 runs: from 8 s (9 atoms, 81 k-points, light settings) to 22 s (18 atoms, 48 k-points, spin-polarised, light settings) on 4 vCPUs (AMD EPYC), summing to 2.0 min.", "r²SCAN+U single point (36 atoms, 48 k-points, spin-polarised, light settings): 22 s on 16 vCPUs (AMD EPYC).", "r²SCAN+U relaxation (9 atoms, 81 k-points, spin-polarised, 7 steps): 26 s on 4 vCPUs (AMD EPYC).", "r²SCAN+U relaxation, 3 runs (spin-polarised, 2 steps): from 10 s (9 atoms, 392 k-points) to 32 s (18 atoms, 192 k-points) on 16 vCPUs (AMD EPYC), summing to 54 s.", "r²SCAN+U single point with band energies, 3 runs (18 atoms, 192 k-points, spin-polarised): from 29 s (bands at 27 k-points) to 43 s (bands at 110 k-points) on 16 vCPUs (AMD EPYC), summing to 1.7 min.", "r²SCAN+U single point with band energies (18 atoms, 30 k-points, bands at 13 k-points, spin-polarised): 32 s on 4 vCPUs (AMD EPYC).", "r²SCAN+U+SOC single point with band energies (18 atoms, 30 k-points, bands at 13 k-points): 73 s on 16 vCPUs (AMD EPYC).", "Together these used 79 vCPU-minutes."]}}